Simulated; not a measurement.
{"formula": "BaP2O6", "space_group": "P2_12_12_1", "property": "surface energy and band edges", "of": {"face": "(0 0 1)", "termination": "O, with O at 0.97 Å and P at 1.24 Å beneath it as cut"}, "method": {"name": "r²SCAN on a slab, with HSE06 for the band edges that are marked so", "program": "dft", "known_error": "In our tests on ten faces, ionisation energies were on average 0.4 eV off in HSE06 and 0.8 in r²SCAN, and up to 1.1 and 1.7 too low (MgO), and seven faces' affinities 0.3 and 0.4 eV off on average, and up to 0.9 and 1.2; the surface energy is untested."}, "notes": ["The band edges are the crystal's own, and leave out the face's states in the gap.", "The cut breaks 15.9 Ba–O (2.86 to 3.05 Å) bonds per nm², for the two new faces together.", "The slab is bare and stoichiometric. A learned potential (PET-OMat) chose its cut and starting positions, from which r²SCAN relaxed it, with its middle held. A reconstruction may have been missed.", "The remaining notes are on the crystal's structure and ground state.", "The gap in r²SCAN is typically 20 to 30% too narrow, by our tests."], "caution": "Some of these results are doubtful; see the notes after them.", "values": {"surface_energy_J_per_m2": 0.36, "ionisation_energy_eV": 7.66, "electron_affinity_eV": 1.41, "ionisation_energy_hse06_eV": 8.52, "electron_affinity_hse06_eV": 1.13, "gap_at_face_eV": 6.1, "filled_surface_states_above_valence_top_eV": 0.15, "tensile_surface_stress_averaged_over_directions_N_per_m": 0.6, "outer_atoms_move_out_from_slab_middle_A": {"O": -0.21}}, "structure": {"cell": {"a": 4.511, "b": 8.35, "c": 13.434}, "sites": [["Ba", "4a", 0.0107, 0.0554, 0.124], ["P", "4a", 0.0368, 0.3234, 0.6536], ["P", "4a", 0.0412, 0.9711, 0.3952], ["O", "4a", -0.0003, 0.868, 0.7402], ["O", "4a", 0.0249, 0.882, 0.2994], ["O", "4a", 0.0309, 0.66, 0.8829], ["O", "4a", 0.0384, 0.3814, 0.0127], ["O", "4a", 0.1319, 0.6391, 0.1155], ["O", "4a", 0.1342, 0.9558, 0.9154]], "relaxed_in": "r²SCAN", "starting_structure": "a measured one from the Crystallography Open Database", "slab": {"atoms": 72, "thickness_A": 26.9, "surface_cell": {"a": 4.51, "b": 8.35, "gamma": 90.0}}}, "ground_state": {"method": "r²SCAN", "program": "dft", "energy_above_hull_meV_per_atom": 0, "magnetic_order": "none"}, "notes_on_the_results": {"notes": ["The gap is wider than any in our tests, so the band edges may be off by more than in those."]}, "run_times": {"this_property": ["The learned potential PET-OMat, first guess at the structure, which DFT may not use (36 atoms): 17 s on 4 vCPUs (AMD EPYC).", "The learned potential PET-OMat, screening and relaxations of candidate slabs, 4 runs: from 2.2 min (at most 128 atoms, 1 face) to 16 min (at most 128 atoms, 11 faces) on 16 vCPUs (AMD EPYC), summing to 28 min.", "r²SCAN relaxation in a fixed cell, 6 runs (8 k-points, cell with vacuum): from 25 s (36 atoms, 10 steps) to 2.3 min (108 atoms, 10 steps) on 16 vCPUs (AMD EPYC), summing to 7.8 min.", "r²SCAN single point, 8 runs (cell with vacuum): from 12 s (72 atoms, 3 k-points) to 63 s (108 atoms, 10 k-points) on 16 vCPUs (AMD EPYC), summing to 4.3 min.", "r²SCAN single point, 4 runs (36 atoms): from 25 s (6 k-points, cell with vacuum) to 39 s (40 k-points) on 4 vCPUs (AMD EPYC), summing to 2.2 min.", "r²SCAN single point with band energies, 3 runs (cell with vacuum): from 80 s (72 atoms, 15 k-points, bands at 22 k-points) to 2.8 min (108 atoms, 10 k-points, bands at 18 k-points) on 16 vCPUs (AMD EPYC), summing to 6.4 min.", "r²SCAN single point with band energies, 2 runs (36 atoms, bands at 1 k-point): 26 s (18 k-points) and 30 s (20 k-points) on 4 vCPUs (AMD EPYC).", "HSE06 single point (36 atoms, 18 k-points): 35 s on 16 vCPUs (AMD EPYC).", "HSE06 single point, 3 runs (cell with vacuum): from 31 s (36 atoms, 6 k-points) to 97 s (72 atoms, 3 k-points) on 16 vCPUs (AMD EPYC), summing to 3.6 min.", "Together these used 14 vCPU-hours.", "These runs were for 3 cuts of its faces together."]}}